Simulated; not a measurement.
{"formula": "Y2CoIr4P3", "space_group": "P-4m2", "property": "relaxed structure and formation energy", "method": {"name": "r²SCAN", "program": "our DFT code", "known_error": "On magnetic metals in our tests, it missed measured formation enthalpies by 0.08 eV per atom and volumes by 2% on average. Its competing phases and elements may have used any of our builds. Put on one zero, their energies agreed within 0.13 meV per atom in nine of ten, but about one magnetic run in fifty ended in another state."}, "notes": ["A learned potential took the relaxation's first steps, and DFT finished it. No distortion of lower symmetry was looked for, except any that an order of spins or orbitals brings, so the crystal may be unstable against one.", "The values with spin–orbit coupling rest on a further run, with no atom moved and the spins started along c. All the others leave it out. In our tests on six compounds, our DFT code and VASP differed by 0.01 eV per atom on average in the coupling's effect on the formation energy.", "The hull is built from a list of measured and predicted phases of these elements, in the same method. Most of those were relaxed by a learned potential and then loosely by DFT, which in a few left the potential's cell as it was.", "In our tests the cohesive energies of 22 transition metals missed by 0.4 eV per atom on average, and a compound carries its elements' errors in proportion.", "The states at the Fermi level are averaged over about 0.1 eV.", "A label such as Ir1 counts that element's sites, in the structure's order.", "Our list of phases has no other structure of this formula, so none was compared.", "r²SCAN puts the magnetic metals Cr, Fe and Co too low in energy beside many of their compounds, so one that has been made can seem unstable, most of all where that element is among its competing phases. In our tests, the formation energies of CoSb, Co₂P, Zr₂Co, HfCo₂, FeGe, FeSi and Cr₃Si lay about 0.1 to 0.2 eV per atom above measured ones, but those of Pt's alloys with Cr or Fe (CrPt₃, FePt, FePt₃ and Fe₃Pt) lay about as far below.", "r²SCAN can give a metal moments that are too large, or that the real one lacks, and can choose the wrong order."], "caution": "Some of these results are doubtful; see the notes after them.", "values": {"formation_energy_eV_per_atom": -0.979, "energy_above_hull_meV_per_atom": 66, "cohesive_energy_eV_per_atom": 6.14, "band_gap_eV": 0.0, "states_at_fermi_level_per_eV_per_atom": 0.38, "unenhanced_sommerfeld_coefficient_mJ_per_K2_per_mol_of_atoms": 0.9, "density_g_per_cm3": 11.45, "volume_Å3_per_atom": 15.94, "magnetic_order": "antiferromagnetic", "kind_of_order_is_decided_in_this_method": false, "net_moment_μB_per_formula_unit": 0.0, "formation_energy_with_spin_orbit_eV_per_atom": -0.963, "band_gap_with_spin_orbit_eV": 0.0, "states_at_fermi_level_with_spin_orbit_per_eV_per_atom": 0.39, "dimensions_of_bonding": 3, "is_polar": false, "nearest_neighbours_Å": {"Ir–P": 2.27, "Co–Ir": 2.39, "Y–Ir": 3.07}, "neighbours": {"Y": "8 Ir (4 at 3.07 and 4 at 3.21 Å), 6 P (4 at 3.07 and 2 at 3.14 Å) and 2 Co at 3.14 Å [YP₆ trigonal prism; 1 more P at 3.85 Å]", "Co": "4 Ir at 2.39 Å, 4 P at 2.85 Å and 4 Y at 3.14 Å", "Ir1 and Ir2": "4 P at 2.43 Å, 4 Ir at 2.85 Å and 4 Y at 3.21 Å [IrP₄ tetrahedron]", "Ir3": "3 P (1 at 2.27 and 2 at 2.39 Å), 2 Co at 2.39 Å and 4 Y at 3.07 Å", "P1": "4 Ir at 2.39 Å, 4 Co at 2.85 Å and 4 Y at 3.14 Å [distorted PIr₄Co₄Y₄ cuboctahedron]", "P2": "5 Ir (1 at 2.27 and 4 at 2.43 Å) and 4 Y at 3.07 Å"}, "lowest_mixture_of_other_formulas": [{"formula": "Y2Ir4P3", "space_group": "I-4m2", "share_of_atoms": 0.9, "formation_energy_eV_per_atom": -1.162, "structure_is_from": "our own calculations"}, {"formula": "Co", "share_of_atoms": 0.1}], "energy_above_that_mixture_meV_per_atom": 66}, "structure": {"cell": {"a": 4.032, "c": 9.804}, "sites": [["Y", "2g", 0, 0.5, 0.2458], ["Co", "1a", 0, 0, 0], ["Ir", "1c", 0.5, 0.5, 0.5], ["Ir", "1d", 0, 0, 0.5], ["Ir", "2g", 0, 0.5, 0.8699], ["P", "1b", 0.5, 0.5, 0], ["P", "2g", 0, 0.5, 0.6385]], "relaxed_in": "r²SCAN", "before_relaxation": {"source": "a calculated one from the Alexandria database", "space_group": "P-4m2", "cell": {"a": 4.062, "c": 9.818}, "sites": [["Y", "2g", 0, 0.5, 0.2453], ["Co", "1a", 0, 0, 0], ["Ir", "1c", 0.5, 0.5, 0.5], ["Ir", "1d", 0, 0, 0.5], ["Ir", "2g", 0, 0.5, 0.8716], ["P", "1b", 0.5, 0.5, 0], ["P", "2g", 0, 0.5, 0.6392]]}}, "notes_on_the_results": {"notes": ["Through its 6 P, Y shares faces with 2 Y, edges with 2 Y, 2 Co and 9 Ir, and corners with 8 Y (Y–P–Y 126 to 137°), 4 Co and 10 Ir. Through its 4 P, Co shares edges with 4 Y, 4 Co and 4 Ir, and corners with 8 Y, 4 Co (Co–P–Co 180°) and 8 Ir. Through their 4 P, Ir1 and Ir2 each share edges with 4 Y and 4 Ir, and corners with 8 Y and 8 Ir (Ir–P–Ir 112 to 124°). Through its 3 P, Ir3 shares edges with 5 Y and 2 Co, and corners with 2 Y, 4 Co and 10 Ir (Ir–P–Ir 107 to 124°).", "The formation energy is relative to hcp Y (ferromagnetic in r²SCAN, unlike the real metal; the moments lower that metal by about 40 meV per Y atom), ferromagnetic fcc Co (lower in r²SCAN than its usual form), fcc Ir and black P (measured enthalpies usually start from red P or else from white P, which lies higher).", "The magnetic order is undecided, since the lowest states are too close to rank with confidence."]}, "run_times": {"relaxation_and_ground_state": ["The learned potential PET-OMat, first guess at the structure, which DFT may not use (10 atoms): 7 s on 4 vCPUs (Intel Xeon).", "Our DFT code, r²SCAN single point, 6 runs (10 atoms): from 11 s (294 k-points, light settings) to 46 s (384 k-points, spin-polarised, light settings) on 4 vCPUs (AMD EPYC), summing to 2.5 min.", "Our DFT code, r²SCAN single point, 9 runs (spin-polarised): from 14 s (10 atoms, 576 k-points) to 2.1 min (40 atoms, 144 k-points) on 16 vCPUs (AMD EPYC), summing to 6.6 min.", "Our DFT code, r²SCAN relaxation, 4 runs (spin-polarised): from 13 s (10 atoms, 256 k-points, 6 steps) to 2.0 min (40 atoms, 72 k-points, 5 steps) on 16 vCPUs (AMD EPYC), summing to 4.7 min.", "Our DFT code, r²SCAN relaxation (40 atoms, 72 k-points, spin-polarised, 5 steps): 42 min on 32 vCPUs (AMD EPYC).", "Our DFT code, r²SCAN single point, 2 runs (40 atoms, 144 k-points, spin-polarised): 9.1 to 17 min each on 32 vCPUs.", "Our DFT code, r²SCAN single point with band energies (20 atoms, 288 k-points, bands at 96 k-points, spin-polarised): 75 s on 16 vCPUs (AMD EPYC).", "Our DFT code, r²SCAN single point with density of states (20 atoms, 50 k-points, 400-point k-mesh for the density of states, spin-polarised): 26 s on 16 vCPUs (AMD EPYC).", "Our DFT code, r²SCAN+SOC single point with density of states (20 atoms, 50 k-points, 400-point k-mesh for the density of states): 65 s on 16 vCPUs (AMD EPYC).", "Together these used 40 vCPU-hours."]}}